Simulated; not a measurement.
{"formula": "AgCu3F6", "space_group": "C2/m", "property": "a calculation that gave no result", "of": {"calculation": "magnetocrystalline anisotropy", "settings": {"functional": "r2SCAN", "self-consistent": false}}, "method": {"name": "magnetocrystalline anisotropy, for the crystal as relaxed in r²SCAN+U (U = 3 eV on Cu)", "program": "dft"}, "notes": ["The remaining notes are on the crystal's structure and ground state.", "In our tests on five chlorides and bromides, the gap in r²SCAN with a U was up to 1.5 eV too narrow. We have tested no fluoride, whose gap may be several eV too narrow.", "r²SCAN+U can choose the wrong magnetic order, or give one to a crystal that really has none.", "Where Cu is beyond divalent, the gap and the moments can be false: r²SCAN with a U gave both to LaCuO₃, whose films are paramagnetic metals (Wang et al., arXiv:2504.07369, 2025).", "With a U, an order of the d orbitals can distort a crystal far more than it really does."], "structure": {"cell": {"a": 10.817, "b": 7.307, "c": 3.142, "beta": 92.59}, "sites": [["Ag", "2a", 0, 0, 0], ["Cu", "2b", 0, 0.5, 0], ["Cu", "4f", 0.25, 0.25, 0.5], ["F", "4i", 0.1895, 0, 0.4673], ["F", "8j", 0.1242, 0.2966, 0.8944]], "relaxed_in": "r²SCAN+U (U = 3 eV on Cu)", "starting_structure": "a calculated one from the Alexandria database"}, "ground_state": {"method": "r²SCAN+U", "program": "dft", "energy_above_hull_meV_per_atom": 90, "magnetic_order": "antiferromagnetic"}, "notes_on_the_results": {"notes": ["The anisotropy is not settled, since second variation comes out unstable, and self-consistent runs alone aren't made for an order of so low a symmetry. The finest k-mesh has 135 points, with a smearing of 0.05 eV. An unstable response may be the method's fault, or the calculated collinear order may be no minimum.", "The remaining notes are on the crystal's structure and ground state.", "The crystal's relaxation began in space group Cmmm with 10 atoms in the primitive cell, and didn't keep that symmetry."]}, "run_times": {"this_calculation": ["r²SCAN single point with force-theorem magnetic anisotropy, stopped by an error, 3 runs (10 atoms, 135 k-points, spin-polarised): 35 to 57 s each on 16 vCPUs (AMD EPYC), summing to 2.1 min.", "r²SCAN single point (10 atoms, 135 k-points, spin-polarised): 18 s on 16 vCPUs (AMD EPYC).", "pymatgen, Ewald sums of magnetic dipoles: 1 s on 4 vCPUs (AMD EPYC).", "Together these used 39 vCPU-minutes."]}}